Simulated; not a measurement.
{"formula": "Ba(O2)3", "space_group": "C2/c", "property": "a calculation that gave no result", "of": {"calculation": "magnetocrystalline anisotropy", "settings": {"functional": "r2SCAN", "self-consistent": false}}, "method": {"name": "magnetocrystalline anisotropy, for the crystal as relaxed in r²SCAN", "program": "dft"}, "notes": ["The remaining notes are on the crystal's structure and ground state.", "A crystal with this formula and space group has been made, but this one began from another, predicted structure, and needn't have the same arrangement of atoms.", "Where the moments lie on non-metals, the gap in r²SCAN can be far narrower than a hybrid functional's.", "r²SCAN can choose the wrong magnetic order, or give one to a crystal that really has none."], "caution": "The crystal's structure or ground state is in some doubt; see the notes after the results.", "structure": {"cell": {"a": 6.618, "b": 11.213, "c": 6.761, "beta": 93.74}, "sites": [["Ba", "4e", 0, 0.1706, 0.25], ["O", "8f", 0.1763, 0.0403, 0.6212], ["O", "8f", 0.1713, 0.263, 0.9373], ["O", "8f", 0.2099, 0.3762, 0.4281]], "relaxed_in": "r²SCAN", "starting_structure": "a calculated one from the Alexandria database"}, "ground_state": {"method": "r²SCAN", "program": "dft", "energy_above_hull_meV_per_atom": 99, "magnetic_order": "antiferromagnetic", "kind_of_order_is_decided_in_this_method": false}, "notes_on_the_results": {"notes": ["The anisotropy is not settled, since second variation couldn't be solved, and self-consistent runs alone aren't made for an order of so low a symmetry. The finest k-mesh has 63 points, with a smearing of 0.05 eV.", "The remaining notes are on the crystal's structure and ground state.", "Started from a learned potential's guess instead, DFT relaxes the crystal into another form, with space group C2/c and 16.90 Å³ per atom, which is 3 meV per atom lower.", "Another structure of this formula, one from the Materials Project in space group Pbca, lies 27 meV per atom below the crystal."]}, "run_times": {"this_calculation": ["r²SCAN single point with force-theorem magnetic anisotropy, stopped by an error (14 atoms, 63 k-points, spin-polarised): 41 s on 16 vCPUs (AMD EPYC).", "r²SCAN single point (14 atoms, 63 k-points, spin-polarised): 9 s on 16 vCPUs (AMD EPYC).", "pymatgen, Ewald sums of magnetic dipoles: 2 s on 4 vCPUs (AMD EPYC).", "Together these used 13 vCPU-minutes."]}}